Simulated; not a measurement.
{"formula": "V2MnIr", "space_group": "F-43m", "property": "magnetic moments under pressure", "method": {"name": "r²SCAN, from cells of slightly less and more volume with the shape and atoms relaxed, at 0 K", "program": "dft", "known_error": "In our tests of r²SCAN on three strongly magnetic metals, the net moment's fall with pressure was within 12% of the measured one in two of them, but three times too small in YFe₂, and in 29 crystals whose d ln m/d ln V was 1 or more, another meta-GGA found no magnetic order in half, and typically differed by a factor of two in the rest."}, "notes": ["r²SCAN can give V, Cr or Mn moments that are too large, or that the real metal lacks, and may then make it far too soft. In one test, on ten metals in which a third or more of the atoms were of those elements and had at least 1 μB, three bulk moduli were 24 to 43% below the measured ones, and the rest within 18%.", "The values leave out spin–orbit coupling.", "The remaining notes are on the crystal's structure and ground state.", "r²SCAN can give a metal moments that are too large, or that the real one lacks, and can choose the wrong order.", "r²SCAN's large moments on V made several metals' volumes over 5% too large in our tests."], "structure": {"cell": {"a": 6.022}, "sites": [["V", "4a", 0, 0, 0], ["V", "4c", 0.25, 0.25, 0.25], ["Mn", "4b", 0.5, 0.5, 0.5], ["Ir", "4d", 0.75, 0.75, 0.75]], "relaxed_in": "r²SCAN", "starting_structure": "a calculated one from the Open Quantum Materials Database"}, "values": {"log_moment_slope_with_log_volume": 1.11, "hydrostatic_bulk_modulus_GPa": 195}, "ground_state": {"method": "r²SCAN", "program": "dft", "energy_above_hull_meV_per_atom": 0, "magnetic_order": "ferrimagnetic"}, "notes_on_the_results": {"notes": ["With 2% less and more volume (steps of 0.02 in ln V), and the shape and atoms relaxed, in the same magnetic order, the pressure changes by +4.07 and −3.72 GPa, which is a bulk modulus of 195 GPa.", "The integral of the spin density's size, which is 1.66 μB per atom, changes by −2.24% when squeezed and by +2.21% when stretched, so d ln m/d ln V is 1.11. The net moment changes by −0.002 and +0.002 μB per formula unit."]}, "run_times": {"this_property": ["r²SCAN relaxation in a fixed cell, 3 runs (4 atoms, 16×16×16 k-mesh, spin-polarised, 1 step): 14 to 20 s each on 16 vCPUs (Intel Xeon), summing to 48 s."]}}